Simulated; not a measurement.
{"formula": "Rb2Y2ZrS6", "space_group": "C2/m", "property": "spin–orbit splittings at the band edges", "method": {"name": "r²SCAN with spin–orbit coupling", "program": "dft", "known_error": "In our tests on 11 semiconductors with no atom heavier than tellurium, r²SCAN's split-off energies were typically 5% under the measured ones (in Carrier and Wei, arXiv:cond-mat/0403409), while its gaps are usually too narrow, and its spin splittings have had only one test against measurement (Sakano et al., arXiv:1205.3005)."}, "notes": ["The bands, and so the gap, were made self-consistent with spin–orbit coupling, with no atom moved.", "The crystal has an inversion, which with time reversal keeps every level twofold, so no band's spins are split.", "Coordinates of k are in the reciprocal axes of the conventional cell.", "The remaining notes are on the crystal's structure and ground state.", "The gap in r²SCAN+rVV10 is typically 20 to 30% too narrow, by our tests."], "values": {"r²SCAN_gap_without_the_coupling_eV": 2.29, "r²SCAN_gap_with_the_coupling_eV": 2.25, "valence_top_at": "Γ", "conduction_bottom_at": "zone-boundary point k = (0, 1, 0)", "valence_spin_splitting_meV": 0, "valence_spin_splitting_coefficient_α_eV_Å": 0, "conduction_spin_splitting_meV": 0, "conduction_spin_splitting_coefficient_α_eV_Å": 0}, "structure": {"cell": {"a": 6.792, "b": 11.694, "c": 8.086, "beta": 106.68}, "sites": [["Rb", "4g", 0, 0.1702, 0], ["Y", "4h", 0, 0.3335, 0.5], ["Zr", "2c", 0, 0, 0.5], ["S", "4i", 0.2519, 0, 0.3125], ["S", "8j", 0.2234, 0.1586, 0.6883]], "relaxed_in": "r²SCAN+rVV10", "starting_structure": "a calculated one from the Alexandria database"}, "ground_state": {"method": "r²SCAN+rVV10", "program": "dft", "energy_above_hull_meV_per_atom": 0, "magnetic_order": "none"}, "notes_on_the_results": {"notes": ["Without the coupling, neither edge is a threefold level that lies clear of the other bands, so no split-off energy is given."]}, "run_times": {"this_property": ["r²SCAN single point (11 atoms, 30 k-points): 5 s on 4 vCPUs (AMD EPYC).", "r²SCAN single point (11 atoms, 180 k-points): 7 s on 16 vCPUs (AMD EPYC).", "r²SCAN single point with band energies (11 atoms, 30 k-points, bands at 76 k-points): 7 s on 16 vCPUs (AMD EPYC).", "r²SCAN single point with band energies (11 atoms, 30 k-points, bands at 10 k-points): 6 s on 4 vCPUs (AMD EPYC).", "r²SCAN+SOC single point with band energies (11 atoms, 30 k-points, with a search for the band edges over many further k-points): 8 s on 16 vCPUs (AMD EPYC).", "Together these used 6.6 vCPU-minutes."]}}